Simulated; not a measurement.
{"formula": "Pd8Ge2S", "space_group": "C2/m", "property": "relaxed structure and formation energy", "method": {"name": "r²SCAN", "program": "dft", "known_error": "On alloys and other crystals with few anions or none in our tests, it missed measured formation enthalpies by 0.05 eV per atom and volumes by 1.5% on average. Its competing phases and elements may have used any of our builds. Put on one zero, their energies agreed within 0.13 meV per atom in nine of ten, but about one magnetic run in fifty ended in another state."}, "notes": ["A learned potential took the relaxation's first steps, and DFT finished it. No distortion of lower symmetry was looked for, except any that an order of spins or orbitals brings, so the crystal may be unstable against one.", "The hull is built from a list of measured and predicted phases of these elements, in the same method. Most of those were relaxed by a learned potential and then loosely by DFT, which in a few left the potential's cell as it was.", "In our tests the cohesive energies of 22 transition metals missed by 0.4 eV per atom on average, and a compound carries its elements' errors in proportion.", "The states at the Fermi level are averaged over about 0.1 eV.", "A label such as Pd1 counts that element's sites, in the structure's order.", "Our list of phases has no other structure of this formula, so none was compared."], "values": {"formation_energy_eV_per_atom": -0.364, "energy_above_hull_meV_per_atom": 47, "cohesive_energy_eV_per_atom": 4.32, "band_gap_eV": 0.0, "states_at_fermi_level_per_eV_per_atom": 0.35, "unenhanced_sommerfeld_coefficient_mJ_per_K2_per_mol_of_atoms": 0.82, "density_g_per_cm3": 10.33, "volume_Å3_per_atom": 15.03, "magnetic_order": "none", "dimensions_of_bonding": 3, "is_polar": false, "nearest_neighbours_Å": {"Pd–Ge": 2.4, "Pd–S": 2.46}, "neighbours": {"Pd1": "1 S at 2.46 Å, 2 Ge at 2.63 Å and 7 Pd at 2.75 to 3.02 Å", "Pd2": "1 S at 2.49 Å, 3 Ge (1 at 2.51 and 2 at 2.61 Å) and 6 Pd at 2.78 to 2.85 Å", "Pd3": "3 Ge (1 at 2.40 and 2 at 2.67 Å) and 8 Pd at 2.78 to 3.01 Å", "Pd4": "1 Ge at 2.43 Å, 2 S at 2.52 Å and 6 Pd at 2.75 to 3.05 Å", "Ge": "9 Pd at 2.40 to 2.67 Å", "S": "8 Pd (2 at 2.46, 2 at 2.49 and 4 at 2.52 Å) [SPd₈ cube]"}, "shortest_distances_of_other_pairs_Å": {"Ge–Ge": 4.0}, "lowest_mixture_of_other_formulas": [{"formula": "Pd3Ge", "space_group": "Pnma", "share_of_atoms": 0.727, "formation_energy_eV_per_atom": -0.439, "structure_is_by_analogy": true}, {"formula": "Pd16S7", "space_group": "I-43m", "share_of_atoms": 0.232, "formation_energy_eV_per_atom": -0.315, "structure_is_from": "the Materials Project"}, {"formula": "PdS", "space_group": "P4_2/m", "share_of_atoms": 0.04, "formation_energy_eV_per_atom": -0.467, "structure_is_from": "the Materials Project"}], "energy_above_that_mixture_meV_per_atom": 47}, "structure": {"cell": {"a": 14.748, "b": 4.12, "c": 5.733, "beta": 108.31}, "sites": [["Pd", "4i", 0.0924, 0, 0.4392], ["Pd", "4i", 0.1634, 0, 0.9623], ["Pd", "4i", 0.2942, 0, 0.6939], ["Pd", "4i", 0.4724, 0, 0.2205], ["Ge", "4i", 0.3202, 0, 0.3013], ["S", "2a", 0, 0, 0]], "relaxed_in": "r²SCAN", "before_relaxation": {"source": "a calculated one from the Alexandria database", "space_group": "C2/m", "cell": {"a": 14.892, "b": 4.177, "c": 5.724, "beta": 107.97}, "sites": [["Pd", "4i", 0.0931, 0, 0.4368], ["Pd", "4i", 0.1613, 0, 0.9627], ["Pd", "4i", 0.2937, 0, 0.6954], ["Pd", "4i", 0.4733, 0, 0.221], ["Ge", "4i", 0.3196, 0, 0.2981], ["S", "2a", 0, 0, 0]]}}, "notes_on_the_results": {"notes": ["The formation energy is relative to fcc Pd (ferromagnetic in r²SCAN, unlike the real metal; the moments lower that metal by about 10 meV per Pd atom), diamond Ge and orthorhombic S₈.", "No lower state came from starting with parallel spins."]}, "run_times": {"relaxation_and_ground_state": ["The learned potential PET-MAD, first guess at the structure, which DFT may not use (11 atoms): 12 s on 4 vCPUs (AMD EPYC).", "r²SCAN single point, 2 runs (11 atoms): 13 s (200 k-points, light settings) and 22 s (72 k-points, spin-polarised) on 4 vCPUs (Intel Xeon).", "r²SCAN single point, 3 runs (11 atoms): from 8 s (200 k-points, spin-polarised, light settings) to 13 s (576 k-points) on 16 vCPUs (Intel Xeon), summing to 31 s.", "r²SCAN relaxation (11 atoms, 243 k-points, 7 steps): 20 s on 16 vCPUs (Intel Xeon).", "r²SCAN single point with band energies (11 atoms, 315 k-points, bands at 372 k-points): 19 s on 16 vCPUs (Intel Xeon).", "Together these used 22 vCPU-minutes."]}}